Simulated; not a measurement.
{"formula": "Rb5AgAs2", "space_group": "P6_3/mmc", "property": "spin–orbit splittings at the band edges", "method": {"name": "r²SCAN with spin–orbit coupling", "program": "dft", "known_error": "In our tests on 11 semiconductors with no atom heavier than tellurium, r²SCAN's split-off energies were typically 5% under the measured ones (in Carrier and Wei, arXiv:cond-mat/0403409), while its gaps are usually too narrow, and its spin splittings have had only one test against measurement (Sakano et al., arXiv:1205.3005)."}, "notes": ["The bands, and so the gap, were made self-consistent with spin–orbit coupling, with no atom moved.", "The crystal has an inversion, which with time reversal keeps every level twofold, so no band's spins are split."], "caution": "The crystal's structure or ground state is in some doubt; see the notes after the results.", "structure": {"cell": {"a": 5.965, "c": 19.767}, "sites": [["Rb", "2c", "1/3", "2/3", 0.25], ["Rb", "4e", 0, 0, 0.1462], ["Rb", "4f", "1/3", "2/3", 0.0501], ["Ag", "2d", "1/3", "2/3", 0.75], ["As", "4f", "1/3", "2/3", 0.6232]], "relaxed_in": "r²SCAN+rVV10", "starting_structure": "a calculated one, made by putting other elements into a structure from the Materials Project or the Crystallography Open Database and relaxing it with the learned potential PET-OMat"}, "values": {"r²SCAN_gap_without_the_coupling_eV": 0.46, "r²SCAN_gap_with_the_coupling_eV": 0.46, "valence_top_at": "M", "conduction_bottom_at": "Γ", "valence_spin_splitting_meV": 0, "valence_spin_splitting_coefficient_α_eV_Å": 0, "conduction_spin_splitting_meV": 0, "conduction_spin_splitting_coefficient_α_eV_Å": 0}, "ground_state": {"method": "r²SCAN+rVV10", "program": "dft", "energy_above_hull_meV_per_atom": 6, "magnetic_order": "none"}, "notes_on_the_results": {"notes": ["Without the coupling, neither edge is a threefold level that lies clear of the other bands, so no split-off energy is given.", "The remaining notes are on the crystal's structure and ground state.", "The crystal lies 6 meV per atom above another structure of this formula, one from Alexandria in space group R-3m.", "In r²SCAN+rVV10, a gap as narrow as this crystal's is often half the real one, or less."]}, "run_times": {"this_property": ["r²SCAN single point, 2 runs (16 atoms): 16 s (32 k-points) and 26 s (98 k-points) on 4 vCPUs (Intel Xeon).", "r²SCAN single point with band energies, 2 runs (16 atoms, 54 k-points): 10 s (bands at 45 k-points) and 21 s (bands at 18 k-points) on 16 vCPUs (Intel Xeon).", "r²SCAN+SOC single point with band energies (16 atoms, 50 k-points, with a search for the band edges over many further k-points): 14 s on 16 vCPUs (Intel Xeon).", "Together these used 15 vCPU-minutes."]}}